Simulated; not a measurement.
{"formula": "MnTa2S6", "space_group": "P-1", "property": "electric field gradients and quadrupole couplings", "method": {"name": "r²SCAN+rVV10", "program": "dft", "known_error": "In our tests on 74 crystals, none a known magnet or with a U, 83 quadrupole couplings lay typically 10% from the measured ones, but small ones can be far off, and in four salts with nearly degenerate d orbitals Fe's Mössbauer splittings were mostly 1.6 to 3 times too large."}, "notes": ["The gradients are for atoms at rest. Vzz is the tensor's principal value of largest size. A coupling is the size of eQVzz/h, for the isotope's tabulated quadrupole moment Q (Stone, IAEA, INDC(NDS)-0833, 2021). A site's number counts its element's sites in the structure's order.", "Spin–orbit coupling is left out, which can move the gradients at and beside Ta. In our tests it moved some heavy elements' by next to nothing, and Bi's in Bi₂Se₃ by over half.", "The gradients are those of the magnetic state, whose order, uneven filling of the orbitals or slight distortion can give a site a gradient or an asymmetry that the structure's symmetry forbids. Where it makes a site's atoms differ, the largest is given. An NQR line leaves out the hyperfine field of that order, which would split it.", "The remaining notes are on the crystal's structure and ground state.", "r²SCAN+rVV10 can choose the wrong magnetic order, or give one to a crystal that really has none."], "caution": "Some of these results are doubtful; see the notes after them.", "values": {"sites": {"Mn": {"Vzz_1e21_V_per_m2": 1.7, "asymmetry": 0.91, "Vzz_axis": "at 81° to its shortest bond (to S)", "isotope": "55Mn", "quadrupole_coupling_size_MHz": 13.6, "highest_NQR_line_MHz": 3.65}, "Ta": {"Vzz_1e21_V_per_m2": -8.67, "asymmetry": 0.84, "isotope": "181Ta", "quadrupole_coupling_size_MHz": 664, "highest_NQR_line_MHz": 131}, "S1": {"Vzz_1e21_V_per_m2": 2.63, "asymmetry": 0.76, "isotope": "33S", "quadrupole_coupling_size_MHz": 4.42, "highest_NQR_line_MHz": 2.41}, "S2": {"Vzz_1e21_V_per_m2": 3.17, "asymmetry": 0.83, "isotope": "33S", "quadrupole_coupling_size_MHz": 5.32, "highest_NQR_line_MHz": 2.95}, "S3": {"Vzz_1e21_V_per_m2": -4.06, "asymmetry": 0.2, "isotope": "33S", "quadrupole_coupling_size_MHz": 6.81, "highest_NQR_line_MHz": 3.43}}}, "structure": {"cell": {"a": 3.447, "b": 7.203, "c": 8.105, "alpha": 75.71, "beta": 77.91, "gamma": 89.57}, "sites": [["Mn", "1a", 0, 0, 0], ["Ta", "2i", 0.3813, 0.675, 0.3079], ["S", "2i", 0.1674, 0.5778, 0.655], ["S", "2i", 0.1711, 0.0982, 0.657], ["S", "2i", 0.4981, 0.7482, 0.0084]], "relaxed_in": "r²SCAN+rVV10", "starting_structure": "a calculated one from the Alexandria database"}, "ground_state": {"method": "r²SCAN+rVV10", "program": "dft", "energy_above_hull_meV_per_atom": 31, "magnetic_order": "antiferromagnetic"}, "notes_on_the_results": {"notes": ["By Löwdin's projections, Mn's d orbitals hold 5.37 electrons, and dxy + dx²−y² − (dxz + dyz)/2 − dz² is +0.01, with z along the axis of Vzz. These counts move charge from anions to cations, so they compare only between sites with like neighbours, and to about 0.03 electron. A positive imbalance makes Vzz more positive, but uneven p orbitals, which aren't counted, often outweigh it.", "Where the asymmetry is near 1, Vzz's sign and axis say little.", "The remaining notes are on the crystal's structure and ground state.", "The crystal's relaxation began in space group C2/m with 9 atoms in the primitive cell, and didn't keep that symmetry.", "Calculated moments can open a gap as narrow as this crystal's in one that is really a metal, as r²SCAN's do in TaSe₂, though a real gap may also be wider."]}, "run_times": {"this_property": ["r²SCAN+rVV10 single point with electric field gradients (18 atoms, 120 k-points, spin-polarised): 35 s on 16 vCPUs (AMD EPYC).", "r²SCAN+rVV10 single point (18 atoms, 120 k-points, spin-polarised): 44 s on 16 vCPUs (AMD EPYC).", "Together these used 21 vCPU-minutes."]}}